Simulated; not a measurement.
{"formula": "CsEuVS4", "space_group": "P2_1/m", "property": "relaxed structure and formation energy", "method": {"name": "r²SCAN+rVV10", "program": "dft"}, "notes": ["A learned potential took the relaxation's first steps, and DFT finished it. No distortion of lower symmetry was looked for, except any that an order of spins or orbitals brings, so the crystal may be unstable against one.", "The hull is built from a list of measured and predicted phases of these elements, in the same method. Most of those were relaxed by a learned potential and then loosely by DFT, which in a few left the potential's cell as it was.", "In our tests the cohesive energies of 22 transition metals missed by 0.4 eV per atom on average, and a compound carries its elements' errors in proportion.", "A label such as S1 counts that element's sites, in the structure's order.", "r²SCAN can make the volume of a compound of divalent Eu 5% too small.", "r²SCAN+rVV10 can choose the wrong magnetic order, or give one to a crystal that really has none."], "caution": "Some of these results are doubtful; see the notes after them.", "values": {"formation_energy_eV_per_atom": -1.632, "energy_above_hull_meV_per_atom": 0, "cohesive_energy_eV_per_atom": 4.55, "band_gap_eV": 0.17, "gap_is_direct": true, "least_direct_gap_eV": 0.17, "density_g_per_cm3": 3.97, "volume_Å3_per_atom": 27.71, "magnetic_order": "ferromagnetic", "kind_of_order_is_decided_in_this_method": false, "net_moment_μB_per_formula_unit": 7.0, "dimensions_of_bonding": 3, "is_polar": false, "nearest_neighbours_Å": {"V–S": 2.14, "Eu–S": 2.89, "Cs–S": 3.47}, "neighbours": {"Cs": "9 S (8 at 3.47 to 3.66 and 1 at 4.30 Å) and 3 V (1 at 4.01 and 2 at 4.28 Å) [2 more S at 4.61 Å]", "Eu": "8 S (6 at 2.89 to 3.01 and 2 at 3.49 Å) and 2 V at 3.41 and 3.51 Å [1 more S at 3.84 Å]", "V": "4 S (1 at 2.14, 1 at 2.15 and 2 at 2.16 Å) and 2 Eu at 3.41 and 3.51 Å [VS₄ tetrahedron, angles 104 to 112°]", "S1": "1 V at 2.14 Å, 3 Eu (1 at 2.89 and 2 at 3.49 Å) and 1 Cs at 3.47 Å", "S2": "1 V at 2.15 Å, 1 Eu at 2.91 Å and 4 Cs (2 at 3.52, 1 at 3.63 and 1 at 4.30 Å)", "S3": "1 V at 2.16 Å, 2 Eu at 2.94 and 3.01 Å and 2 Cs at 3.63 and 3.66 Å"}, "lowest_mixture_of_other_formulas": [{"formula": "Cs3VS4", "space_group": "Pnma", "share_of_atoms": 0.381, "formation_energy_eV_per_atom": -1.453, "structure_is_from": "the Materials Project"}, {"formula": "Eu3S4", "space_group": "I-43d", "share_of_atoms": 0.333, "formation_energy_eV_per_atom": -2.247, "structure_is_from": "the Materials Project"}, {"formula": "V5S8", "space_group": "C2/m", "share_of_atoms": 0.206, "formation_energy_eV_per_atom": -1.218, "structure_is_from": "the Materials Project"}, {"formula": "VS4", "space_group": "C2/c", "share_of_atoms": 0.079, "formation_energy_eV_per_atom": -0.661, "structure_is_from": "the Materials Project"}], "energy_above_that_mixture_meV_per_atom": -26}, "structure": {"cell": {"a": 6.5, "b": 6.682, "c": 9.459, "beta": 109.22}, "sites": [["Cs", "2e", 0.214, 0.25, 0.4315], ["Eu", "2e", 0.2705, 0.25, 0.9589], ["V", "2e", 0.6981, 0.25, 0.8253], ["S", "2e", 0.8934, 0.25, 0.0571], ["S", "2e", 0.8987, 0.25, 0.6847], ["S", "4f", 0.5174, 0.0045, 0.2163]], "relaxed_in": "r²SCAN+rVV10", "before_relaxation": {"source": "a guess, made by putting other elements into another crystal's structure, and relaxing or resizing it with learned potentials", "space_group": "P2_1/m", "cell": {"a": 6.704, "b": 6.77, "c": 9.451, "beta": 107.06}, "sites": [["Cs", "2e", 0.2421, 0.25, 0.4393], ["Eu", "2e", 0.263, 0.25, 0.9517], ["V", "2e", 0.7109, 0.25, 0.8349], ["S", "2e", 0.9, 0.25, 0.0612], ["S", "2e", 0.9022, 0.25, 0.6871], ["S", "4f", 0.4962, 0.0017, 0.2025]]}}, "notes_on_the_results": {"notes": ["Through its 8 S, Eu shares edges with 4 Eu and 4 V, and corners with 2 Eu. Through its 4 S, V shares edges with 4 Eu. That count leaves out Cs.", "The formation energy is relative to bcc Cs, distorted bcc Eu (antiferromagnetic in r²SCAN+rVV10), bcc V and orthorhombic S₈.", "Learned potentials relaxed some other structures of this formula and put them higher, and DFT didn't calculate them, so one may still be lower.", "The magnetic order is undecided, since the lowest states are too close to rank with confidence.", "The band gap is direct, at Γ. Both edges of the gap belong to the majority spin. r²SCAN puts europium's filled 4f states too high, so the real gap may be much wider than r²SCAN's."], "on_the_method": {"known_error": "On compounds with a large volume per atom in our tests, it missed measured formation enthalpies by 0.06 eV per atom and volumes by 1.7% on average. Its competing phases and elements may have used any of our builds. Put on one zero, their energies agreed within 0.13 meV per atom in nine of ten, but about one magnetic run in fifty ended in another state."}}, "run_times": {"relaxation_and_ground_state": ["The learned potential PET-OMat, first guess at the structure, which DFT may not use (14 atoms): 8 s on 4 vCPUs (AMD EPYC).", "r²SCAN+rVV10 single point (14 atoms, 24 k-points, spin-polarised): 29 s on 4 vCPUs (Intel Xeon).", "r²SCAN+rVV10 single point, 17 runs (spin-polarised): from 5 s (14 atoms, 40 k-points, light settings) to 58 s (14 atoms, 128 k-points) on 16 vCPUs, summing to 4.8 min.", "r²SCAN+rVV10 relaxation (14 atoms, 54 k-points, spin-polarised, 6 steps): 37 s on 16 vCPUs (Intel Xeon).", "r²SCAN+rVV10 single point with band energies, 2 runs (14 atoms, 120 k-points, spin-polarised): 20 s (bands at 21 k-points) and 44 s (bands at 127 k-points) on 16 vCPUs (Intel Xeon).", "Together these used 1.8 vCPU-hours."]}}